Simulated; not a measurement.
{"formula": "CaNi4Ge6", "space_group": "I-42m", "property": "plasma frequency and Fermi velocity", "method": {"name": "r²SCAN", "program": "The DFT code and BoltzTraP2 26.3.1", "known_error": "In our tests on 28 metals, its plasma frequencies missed the measured ones by 13% in the median and were mostly too high, most of all in the magnets Fe and FeSn, at 1.7 and 2.6 times the measured."}, "notes": ["BoltzTraP2 interpolated the bands from 726 irreducible k-points. The sums over the Fermi surface are at 300 K, without spin–orbit coupling. The plasma frequency is Drude's, unscreened. All electrons are taken to have one mean free path λ, which isn't calculated. Correlations that make electrons heavier are left out."], "values": {"plasma_frequency_eV": 3.73, "rms_fermi_velocity_1e5_m_per_s": 4.34, "resistivity_times_mean_free_path_1e-16_ohm_m2": 16.6, "lowest_plasma_frequency_eV": 3.55, "highest_plasma_frequency_eV": 3.82, "resistivity_times_mean_free_path_along_best_axis_1e-16_ohm_m2": 16.1, "resistivity_times_mean_free_path_along_worst_axis_1e-16_ohm_m2": 17.7}, "structure": {"cell": {"a": 6.271, "c": 8.75}, "sites": [["Ca", "2a", 0, 0, 0], ["Ni", "8i", 0.1629, 0.1629, 0.4034], ["Ge", "4c", 0, 0.5, 0], ["Ge", "8i", 0.1956, 0.1956, 0.6865]], "relaxed_in": "r²SCAN", "starting_structure": "a calculated one from the Alexandria database"}, "ground_state": {"method": "r²SCAN", "program": "dft", "energy_above_hull_meV_per_atom": 95, "magnetic_order": "none"}, "notes_on_the_results": {"notes": ["The plasma frequency is 3.82 eV in the ab plane and 3.55 along c, with a root mean square of 3.73. On their own k-mesh, these sums have 0.44 states per eV and atom at the Fermi level.", "The resistivity times λ is 16.1 × 10⁻¹⁶ Ω m² in the ab plane and 17.7 along c, with a harmonic mean of 16.6."]}, "run_times": {"this_property": ["r²SCAN single point with band energies (11 atoms, 7×7×7 k-mesh, bands at 50 k-points): 19 s on 4 vCPUs (AMD EPYC).", "r²SCAN single point with band energies, 6 runs (11 atoms, 7×7×7 k-mesh): from 10 s (bands at 126 k-points) to 41 s (bands at 726 k-points) on 16 vCPUs (AMD EPYC), summing to 2.2 min.", "BoltzTraP2, band interpolation and Boltzmann transport, 4 runs (11 atoms, 6 bands): from 6 s (50 irreducible k-points) to 11 s (726 irreducible k-points) on 4 vCPUs (AMD EPYC), summing to 33 s.", "Together these used 39 vCPU-minutes."]}}